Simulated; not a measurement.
{"formula": "FrHCl6", "space_group": "C2/m", "property": "electric field gradients and quadrupole couplings", "method": {"name": "r²SCAN+rVV10", "program": "dft", "known_error": "In our tests on 74 crystals, 83 quadrupole couplings of various elements lay typically 10% from the measured ones, and within 25% four times in five, though small ones can be far off."}, "notes": ["The gradients are for atoms at rest. Vzz is the tensor's principal value of largest size. A coupling is the size of eQVzz/h, for the isotope's tabulated quadrupole moment Q (Stone, IAEA, INDC(NDS)-0833, 2021). A site's number counts its element's sites in the structure's order.", "We haven't compared a gradient at Fr with measurement, so the known error doesn't cover it.", "Our tests had no ²H.", "The values leave out spin–orbit coupling.", "The remaining notes are on the crystal's structure and ground state.", "Nearly all the compounds of Fr from which the hull is built are copies of like elements' compounds, so a missing competing phase is likelier than usual.", "The gap of a halide in r²SCAN+rVV10 is typically 25 to 35% too narrow, by our tests."], "values": {"sites": {"Fr": {"Vzz_1e21_V_per_m2": 4.98, "asymmetry": 0.36}, "H": {"Vzz_1e21_V_per_m2": 0.5, "asymmetry": 0.11, "isotope": "2H", "quadrupole_coupling_size_MHz": 0.035, "highest_NQR_line_MHz": 0.027}, "Cl1": {"Vzz_1e21_V_per_m2": 49.9, "asymmetry": 0.05, "Vzz_axis": "towards a neighbouring Cl", "isotope": "35Cl", "quadrupole_coupling_size_MHz": 98.6, "highest_NQR_line_MHz": 49.3}, "Cl2": {"Vzz_1e21_V_per_m2": 56.8, "asymmetry": 0.01, "Vzz_axis": "towards a neighbouring Cl", "isotope": "35Cl", "quadrupole_coupling_size_MHz": 112, "highest_NQR_line_MHz": 56.1}, "Cl3": {"Vzz_1e21_V_per_m2": 10.7, "asymmetry": 0.75, "Vzz_axis": "towards a neighbouring H", "isotope": "35Cl", "quadrupole_coupling_size_MHz": 21.2, "highest_NQR_line_MHz": 11.6}}}, "structure": {"cell": {"a": 8.732, "b": 6.477, "c": 7.975, "beta": 94.79}, "sites": [["Fr", "2a", 0, 0, 0], ["H", "2b", 0, 0.5, 0], ["Cl", "4i", 0.1619, 0, 0.4404], ["Cl", "4i", 0.3582, 0, 0.3178], ["Cl", "4i", 0.3758, 0, 0.8487]], "relaxed_in": "r²SCAN+rVV10", "starting_structure": "a guess, made by putting other elements into another crystal's structure, with its cell estimated from like compounds, by learned potentials and a fit to DFT's volumes"}, "ground_state": {"method": "r²SCAN+rVV10", "program": "dft", "energy_above_hull_meV_per_atom": 27, "magnetic_order": "none"}, "notes_on_the_results": {"notes": ["By Löwdin's projections, Cl1's p orbital along the axis of Vzz holds 1.14 electrons, and the two across it 1.98 each on average; Cl2's p orbital along the axis of Vzz holds 1.05 electrons, and the two across it 1.98 each on average; Cl3's p orbital along the axis of Vzz holds 1.64 electrons, and the two across it 1.91 each on average. These counts move charge from anions to cations, so they compare only between sites with like neighbours, and to about 0.03 electron. In our tests such counts followed large changes of a gradient, but not always those of about 10%.", "The remaining notes are on the crystal's structure and ground state.", "The crystal's relaxation began in space group P-1 with 8 atoms in the primitive cell, and ended within 0.03 Å of the higher symmetry of space group C2/m."]}, "run_times": {"this_property": ["r²SCAN+rVV10 single point with electric field gradients (8 atoms, 196 k-points): 17 s on 16 vCPUs (Intel Xeon).", "r²SCAN+rVV10 single point (8 atoms, 196 k-points): 11 s on 16 vCPUs (AMD EPYC).", "Together these used 7.5 vCPU-minutes."]}}